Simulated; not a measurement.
{"what": "The least recoil energy that knocks H₂O off a surface, as in sputtering and in the ion step of plasma atomic layer etching", "surface": "hydroxylated monoclinic ZrO₂(-111), with 2.3 terminal OH, 2.3 bridging OH and 2.3 H₂O per nm²", "kick": "It's given to the group H₂O, led by its O, along the outward normal. All its atoms get the same velocity, whereas a real collision usually hits one. Of a recoil of the O alone, only 89% would be the motion of the group as a whole, so its threshold could be quite different.", "series": "Other records change the material, its ending, the modifier, its coverage, the kicked atoms or the angle.", "method": "Born–Oppenheimer molecular dynamics in plane-wave PAW DFT, with r²SCAN in VASP, a cutoff of 400 eV and no dipole correction. It has Γ alone, Gaussian smearing of 0.08 eV, whose free energy it follows, and the PAW files H, O and Zr_sv.", "search": "The kicked atoms are given one common velocity, and the rest start still, at 0 K. Velocity Verlet moves them on VASP's forces, with no thermostat and a time step that keeps each move under about 0.1 Å. As bonds stretch, the electrons are solved again from spin-polarised starts, and a lower state is taken. A trial near the threshold then goes back to about where that state became the lower. The energy that it still gains is added to the outward motion of the kicked atoms and their ligands. A trial ends once the leading atom has turned back, or has come clear, with whatever it carries, by 2.5 Å more than the covalent radii's sum and at least 4 Å, or by 0.8 Å less once it's over the whole slab and pulled by under 0.2 eV/Å. One that does neither in 1.6 ps or 700 steps, or that nears the slab's next image, counts as not leaving. One that is clear counts as leaving if it has energy to spare. That is its kinetic energy along the normal, less the binding that remains and the numerical drift of the total energy, of which a hot molecule, or one with atoms that weren't kicked, is charged only its rise's share. The binding comes from the slab and the fragment calculated apart, each neutral and as it stands. Kicks are tried until one that takes it off and one that doesn't lie within 6%. That assumes that a stronger kick never does less, which can fail where the atom runs into others or can take them with it. Where that seemed likely, a weaker kick was tried too.", "limits": "This is one site and one direction, and counts only the first flight. What leaves is taken to be neutral, and the electrons stay in their lowest state that was found. Their total spin is free to change, which a real flight may be too quick for, and would then cost more. There are no vibrations, which would spread the threshold, and no spin–orbit coupling, which would lower it for a heavy open-shell atom. It isn't the ion energy at which sputtering begins, since an ion passes on only part of its energy, and that has to be turned outwards.", "check_against_measurements": "Three thresholds in r²SCAN were checked against electron-beam damage. A threshold's largest part is the energy to free an atom, which was checked by 24 elements' cohesive energies, without zero-point or spin–orbit terms. In r²SCAN those are a mean of 0.36 eV (6%) off, and the differences between elements 0.51 eV (25%), of which 94% have the right sign. The three thresholds meet the marks that were set beforehand, and those differences miss theirs, of 20%. Neither check has a surface of this sort, so it's unchecked.", "slab": "Zr₃₆H₂₄O₈₄, over 133 Å². The slab was cut from the bulk crystal, with 3 trilayers, of which the lowest is held. Water was partly split on it, at places that were sought with the learned potential PET-MAD and ranked in r²SCAN+rVV10. Its back has the same ending, which is held too. Its lattice is r²SCAN+rVV10's, from our DFT code. Its free atoms were relaxed in r²SCAN in VASP, to a largest force of 0.04 eV/Å.", "threshold_in_r²SCAN": {"eV": 1.44, "between_eV": [1.416, 1.494], "found": "where the spare energy vanishes, by interpolation", "the_O_leaves_just_above_it_as": "H₂O", "ratio_to_the_frozen_removal_energy": 0.92}, "the_kicked_atoms": {"about": "In r²SCAN, before the kick. Bonds are judged by distance, up to 1.25 times the covalent radii's sum, but none is counted between a compound's cations, and only one for an H on a non-metal. Bader's charges scatter by about 0.1 e between like atoms.", "kicked_mass_Da": 18.0, "depth_of_the_O_under_the_highest_atom_Å": 0.23, "bonds_to_the_rest_Å": {"O–Zr": [2.33]}, "bonds_within_the_group_Å": {"O–H": [0.97, 1.01]}, "Bader_charges_e": {"the_kicked_O": -1.34, "the_whole_group": 0.02, "mean_of_the_atoms_that_hold_it": {"Zr": 2.67}}, "the_slab's_gap_on_these_k_points_eV": 4.48}, "frozen_removal_energy": {"about": "The energy to take the kicked atoms far away with every atom frozen, theirs and the slab's, as single points on the r²SCAN structure. The slab and the free atoms are each neutral, and each the lowest that a few starting spins led to. The other methods start from r²SCAN's electronic states, and only rVV10 has long-range dispersion. Nothing relaxes, so it's more than a desorption energy.", "eV": {"r²SCAN": 1.56, "r²SCAN+rVV10": 1.71, "PBEsol": 1.56, "RPBE": 0.96, "HSE06": 1.42}, "the_methods": "agree that it costs energy", "spread_eV": 0.75, "spread_%_of_r²SCAN's": 47.7, "moments_in_r²SCAN_μB": {"free H₂O": 0, "the slab that is left": 0.0}}, "trials_in_r²SCAN": [{"kick_eV": 1.416, "outcome": "H₂O comes clear, but would fall back", "after_fs": 147, "steps_calculated": 98, "highest_rise_of_the_group's_centre_Å": 3.06, "binding_that_remains_eV": 0.09, "spare_eV": -0.03, "drift_of_the_total_energy_%_of_the_kick": 7.2}, {"kick_eV": 1.494, "outcome": "H₂O leaves", "after_fs": 127, "steps_calculated": 85, "highest_rise_of_the_group's_centre_Å": 3.0, "binding_that_remains_eV": 0.09, "spare_eV": 0.06, "drift_of_the_total_energy_%_of_the_kick": 7.3}, {"kick_eV": 2.49, "outcome": "H₂O leaves", "after_fs": 69, "steps_calculated": 46, "highest_rise_of_the_group's_centre_Å": 2.84, "kinetic_energy_along_the_normal_eV": 1.24, "binding_that_remains_eV": 0.11, "spare_eV": 1.04, "drift_of_the_total_energy_%_of_the_kick": 3.8}], "the_slowest_flight_that_left": {"about": "In r²SCAN, after the kick of 1.494 eV. The rise, the kinetic energy and the pull are along the normal, for the centre of mass of the kicked atoms with any ligands that hung on them, less any that have broken away. Their moment is that within the PAW spheres, which hold only part of it.", "columns": ["fs", "rise_Å", "kinetic_energy_eV", "the_cell's_potential_energy_eV", "pull_back_eV_per_Å", "moment_μB"], "rows": [[13.3, 0.5, 1.13, 0.36, 0.97, 0.0], [29.8, 1.02, 0.74, 0.77, 0.56, 0.0], [49.3, 1.52, 0.51, 0.97, 0.4, 0.0], [71.8, 2.0, 0.37, 1.08, 0.2, 0.0], [98.8, 2.51, 0.3, 1.15, 0.12, 0.0]], "hardest_pull_eV_per_Å": 0.97, "at_a_rise_of_Å": 0.5, "as_H₂O_comes_clear": {"angle_from_the_normal_deg": 22, "kinetic_energy_of_its_sideways_motion_eV": 0.04, "kinetic_energy_of_its_rotation_and_vibration_eV": 0.0, "kinetic_energy_of_the_slab_eV": 0.08, "largest_move_of_an_atom_of_the_slab_Å": 0.54}}, "tests_of_the_method": {"The frozen removal energy in r²SCAN on a shifted 2×2 mesh": {"eV": 1.56, "difference_eV": 0.0, "difference_%": 0.0}}, "structure": {"about": "In Å, with atoms counted from 0.", "cell": [[11.97, 0.0, 0.0], [-4.981, 11.115, 0.0], [0.0, 0.0, 25.5]], "symbols": ["H", "H", "H", "H", "H", "H", "H", "H", "H", "O", "O", "O", "O", "O", "O", "H", "H", "H", "O", "O", "O", "O", "O", "O", "O", "O", "O", "Zr", "Zr", "Zr", "Zr", "Zr", "Zr", "O", "O", "O", "O", "O", "O", "Zr", "Zr", "Zr", "Zr", "Zr", "Zr", "O", "O", "O", "O", "O", "O", "O", "O", "O", "O", "O", "O", "O", "O", "O", "O", "O", "O", "Zr", "Zr", "Zr", "O", "O", "O", "Zr", "Zr", "Zr", "Zr", "Zr", "Zr", "O", "O", "O", "Zr", "Zr", "Zr", "O", "O", "O", "O", "O", "O", "O", "O", "O", "O", "O", "O", "O", "O", "O", "O", "O", "O", "Zr", "Zr", "Zr", "Zr", "Zr", "Zr", "O", "O", "O", "O", "O", "O", "Zr", "Zr", "Zr", "Zr", "Zr", "Zr", "O", "O", "O", "O", "O", "O", "O", "O", "O", "H", "H", "H", "O", "O", "O", "O", "O", "O", "H", "H", "H", "H", "H", "H", "H", "H", "H"], "positions": [[0.212, 4.119, 2.0], [6.529, 7.819, 2.0], [5.86, 0.413, 2.001], [2.756, 1.686, 2.136], [3.428, 9.094, 2.138], [9.077, 5.382, 2.142], [2.974, 10.592, 2.203], [8.622, 6.88, 2.203], [2.304, 3.185, 2.204], [3.111, 2.58, 2.241], [3.781, 9.988, 2.242], [-2.541, 6.278, 2.242], [7.317, 7.815, 2.551], [6.649, 0.411, 2.551], [0.999, 4.117, 2.552], [7.423, 2.475, 2.791], [-3.879, 9.885, 2.791], [1.771, 6.178, 2.792], [-3.366, 10.587, 3.227], [7.936, 3.178, 3.227], [2.284, 6.882, 3.227], [-0.578, 7.92, 3.805], [5.073, 4.215, 3.805], [10.723, 0.509, 3.805], [4.259, 0.51, 3.94], [4.928, 7.92, 3.941], [-1.391, 4.214, 3.941], [-1.702, 9.731, 4.35], [3.948, 6.026, 4.35], [9.599, 2.321, 4.351], [3.822, 2.596, 4.441], [4.492, 10.006, 4.441], [-1.828, 6.301, 4.441], [-2.986, 8.125, 4.513], [8.315, 0.715, 4.514], [2.665, 4.42, 4.515], [2.442, 9.41, 4.565], [1.773, 2.0, 4.566], [8.094, 5.704, 4.568], [6.982, 7.569, 4.612], [6.312, 0.16, 4.612], [0.662, 3.864, 4.612], [1.183, 7.85, 4.912], [6.834, 4.146, 4.912], [0.514, 0.441, 4.912], [6.539, 9.556, 5.228], [5.869, 2.146, 5.228], [0.219, 5.851, 5.228], [0.096, 9.698, 5.497], [5.747, 5.994, 5.497], [-0.573, 2.288, 5.497], [-2.733, 10.584, 5.825], [2.917, 6.88, 5.825], [8.567, 3.174, 5.825], [3.772, 2.898, 6.503], [4.442, 10.308, 6.503], [-1.878, 6.604, 6.503], [7.344, 7.608, 6.89], [6.674, 0.198, 6.889], [1.024, 3.903, 6.889], [6.544, 4.04, 7.054], [0.893, 7.745, 7.054], [0.224, 0.335, 7.054], [5.516, 2.044, 7.411], [6.186, 9.454, 7.411], [-0.134, 5.749, 7.411], [4.247, 0.456, 7.668], [4.917, 7.866, 7.668], [-1.403, 4.161, 7.667], [0.413, 9.755, 7.674], [6.064, 6.05, 7.674], [-0.256, 2.345, 7.674], [2.937, 7.26, 7.857], [-2.713, 10.964, 7.857], [8.588, 3.554, 7.857], [-1.564, 9.146, 7.856], [9.736, 1.736, 7.856], [4.086, 5.441, 7.856], [2.822, 3.851, 8.094], [8.472, 0.146, 8.094], [-2.829, 7.556, 8.094], [2.455, 9.266, 8.473], [1.785, 1.856, 8.473], [8.105, 5.561, 8.473], [7.309, 1.996, 8.627], [1.658, 5.701, 8.627], [-3.992, 9.406, 8.627], [4.569, 2.999, 9.005], [5.238, 10.408, 9.006], [-1.082, 6.703, 9.006], [6.065, 6.401, 9.711], [-0.255, 2.697, 9.711], [0.415, 10.106, 9.711], [3.258, 7.311, 10.025], [8.909, 3.606, 10.025], [-2.392, 11.016, 10.025], [2.468, 3.748, 10.261], [8.119, 0.043, 10.261], [-3.182, 7.453, 10.261], [2.167, 9.161, 10.616], [7.818, 5.456, 10.616], [1.498, 1.751, 10.616], [2.019, 5.726, 10.892], [7.669, 2.021, 10.892], [-3.631, 9.431, 10.892], [6.565, 3.892, 10.969], [0.915, 7.597, 10.968], [0.245, 0.187, 10.969], [0.011, 5.174, 10.984], [6.331, 8.879, 10.984], [5.662, 1.469, 10.984], [4.514, 3.297, 11.063], [5.184, 10.707, 11.063], [-1.136, 7.002, 11.063], [5.045, 7.28, 11.191], [-1.275, 3.575, 11.191], [-0.605, 10.985, 11.191], [4.068, 5.381, 11.583], [9.718, 1.676, 11.584], [-1.583, 9.086, 11.584], [3.929, 9.093, 11.721], [-2.391, 5.388, 11.722], [3.26, 1.683, 11.722], [0.405, 2.738, 12.3], [6.725, 6.443, 12.3], [1.075, 10.149, 12.3], [0.916, 3.455, 12.729], [1.585, 10.865, 12.728], [7.236, 7.16, 12.729], [1.671, 5.437, 12.955], [-3.98, 9.142, 12.955], [7.321, 1.731, 12.955], [5.225, 3.298, 13.276], [5.894, 10.707, 13.277], [-0.425, 7.003, 13.277], [0.377, 6.387, 13.311], [6.027, 2.681, 13.311], [6.695, 10.091, 13.311], [5.583, 4.194, 13.387], [11.231, 0.488, 13.389], [-0.069, 7.9, 13.387], [-3.19, 9.131, 13.51], [8.111, 1.72, 13.509], [2.461, 5.426, 13.509]], "held_atoms": [0, 1, 2, 3, 4, 5, 6, 7, 8, 9, 10, 11, 12, 13, 14, 15, 16, 17, 18, 19, 20, 21, 22, 23, 24, 25, 26, 27, 28, 29, 30, 31, 32, 33, 34, 35, 36, 37, 38, 39, 40, 41, 42, 43, 44, 45, 46, 47, 48, 49, 50, 51, 52, 53], "kicked_atoms": [134, 135, 140], "direction_of_the_kick": [0, 0, 1], "moves_of_over_0.2_Å_by_the_end_of_the_trial_at_1.494_eV": {"O 106": [-0.01, -0.03, 0.22], "O 129": [0.12, -0.42, 0.04], "O 134": [0.31, -0.29, 3.04], "H 135": [0.01, -0.11, 2.3], "H 140": [0.46, -0.38, 3.1], "H 143": [0.16, -0.51, -0.04]}}, "run_times": ["r²SCAN relaxation in VASP (144 atoms): 1,102 s on 32 vCPUs (AMD EPYC).", "single point in VASP (r²SCAN), 7 runs (141 to 144 atoms): 272 to 647 s each on 32 vCPUs (AMD EPYC, Intel Xeon).", "single points of a free atom or molecule in VASP, in several spin states (r²SCAN), 4 runs (3 atoms): 31 to 38 s each on 16 vCPUs (AMD EPYC, Intel Xeon).", "a leg of a r²SCAN trajectory in VASP, 6 runs (144 atoms): 870 to 4,746 s each on 32 vCPUs (AMD EPYC, Intel Xeon).", "single points in VASP (r²SCAN, r²SCAN+rVV10, PBEsol, RPBE), 2 runs (141 to 144 atoms): 313 to 370 s each on 32 vCPUs (AMD EPYC, Intel Xeon).", "single points of a free atom or molecule in VASP, in several spin states (r²SCAN, r²SCAN+rVV10, PBEsol, RPBE) (3 atoms): 51 s on 16 vCPUs (AMD EPYC).", "r²SCAN single point in VASP, with Bader's charges by critic2 (144 atoms): 167 s on 32 vCPUs (AMD EPYC).", "single points in VASP (r²SCAN, HSE06), 2 runs (141 to 144 atoms): 1,072 to 1,364 s each on 32 vCPUs (AMD EPYC).", "single points of a free atom or molecule in VASP, in several spin states (r²SCAN, HSE06) (3 atoms): 70 s on 16 vCPUs (AMD EPYC)."]}